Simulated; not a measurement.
{"title": "CH₂F₂ breaking its C–F bond, on bare AlN(10-10)", "sort": "an etchant's dissociation", "process": "chemical etching, by neutral molecules or atoms in a vacuum, with no ions, light or solvent", "equation": "the surface + CH₂F₂(g) → CH₂ (on 1 N) + 2 F (each on 1 Al), with the surface's Al86–N91 formed, and Al86–N92 parted", "notation": "A star marks an atom that is bound to the rest of the solid, a dot a dangling bond, and (g) one molecule or atom in the gas.", "surface": "bare AlN(10-10).", "molecules": ["CH₂F₂, difluoromethane"], "series": [{"series": "A molecule breaks one of its bonds on a bare surface (the surface: bare AlN(10-10))", "what_changes": "the etchant", "here": "CH₂F₂"}, {"series": "A molecule breaks one of its bonds on a bare surface (the etchant: CH₂F₂)", "what_changes": "the surface and its site", "here": "bare AlN(10-10)"}], "method": {"slab": "The slab was cut from the bulk crystal, with 4 bilayers and a bare, relaxed back. The lowest 2 are held. For this record DFT relaxed all but the 48 held atoms of the slab's 96 (Al₄₈N₄₈), in a periodic cell of 10.56 by 9.95 Å at 118° (0.93 nm²) that is 25 Å high. The cell's sides and the held atoms' places were set beforehand, with our DFT code, another plane-wave PAW code.", "dft": "Plane-wave PAW DFT in VASP 6.6.1, with a cutoff of 500 eV, the Γ point alone, Gaussian smearing of 0.01 eV and a dipole correction. Each gas is one molecule in a box, at the same cutoff. The PAW datasets are VASP's Al, C_GW_new, F_GW_new, H_GW and N_GW_new, whose projectors are applied in real space on slabs. Structures were converged on r²SCAN+rVV10's own forces, to 0.03 eV/Å unless a doubt says otherwise, by our optimiser, in which a learned potential only chooses the next point. Each energy is then a single point from a fresh start, with its total moment held at a whole number. Where a closed shell on a slab had orbitals that polarise easily, or a narrow gap, a start with opposed moments was tried too, and a triplet if that won, if the gap was narrow or, in r²SCAN+rVV10, if one atom had filled and empty levels close together. A molecule with a small gap was tried at other total moments. Other methods began from r²SCAN+rVV10's moments, and on a slab kept an open shell's total. The lowest state is given, and that search can miss a lower one. The values in HSE06-D3(BJ), rev-vdW-DF2 and RPBE are such single points on r²SCAN+rVV10's structures, and not those methods' own minima or saddles. RPBE has no dispersion term, so can put a state that dispersion binds, as it does a large adsorbed molecule, far too high. Short launches in RPBE start each run, seed its spins, and print the charges of r²SCAN+rVV10's orbitals, which they then hold still. Their energies and forces, of which VASP can warn, aren't used. HSE06's exact exchange is on VASP's coarser grid (PRECFOCK = Fast), which by an estimate puts about 1% of such cases off by 0.02 to 0.05 eV, or over 10% of a small value.", "search": "Paths were searched with the potential PET-MAD (PET-MAD-S 1.6, learned from r²SCAN without spin), with D3(BJ) added. From 3 choices of reacting atoms it relaxed 169 poses with the bonds half made, tried to climb from 30 of them to saddles, and drove the bonds from 10 other starts, and found 24 paths, repeats included. 5 of the lowest paths were then tried in DFT. The record gives one that runs downhill from the gas if there is one, and otherwise the lowest, preferring those without side reactions. Each saddle has a negative curvature in DFT, and was followed down on both sides. A lower path, or another reaction altogether, may exist. Any barrier between the gas and the path's start wasn't searched for in DFT. Beside those counts, a second search from 40 new starts, with another learned potential, offered DFT no further path. The lowest product was sought from poses of the whole gas, and then by 200 relaxations in another learned potential, with the fragments set down at random sites or as in like cases' products. DFT relaxed 1 of the forms that those searches gave. The times that are listed leave out those searches' runs on the potentials.", "zero_point_terms": "They are harmonic, from the vibrations of 13 atoms at and around the reacting bonds, with all the others held. DFT's are from central differences of 0.03 Å, which soften the turning of an X–H, so that a free H₂'s or HF's reads up to about 200i cm⁻¹. "}, "known_errors": ["This sort of step hasn't been checked against measurements. Where 17 saddles from the same search were set against experiments, mostly for small molecules on silicon and metals, r²SCAN+rVV10's energy from the gas was off by 0.38 eV on average (70% of their mean size), and too low in 16. These checks, and any counts of repeated searches, are from calculations in our DFT code, another code. The quickest 26 of 28 steps that were searched afresh in both codes had the same sort of outcome, though in one a search found only a part of the path. Their r²SCAN+rVV10 barriers and other energies differed by a mean 0.018 eV (under 2%), and by at most 0.05 eV but for two reaction energies (0.13 and 0.28 eV), whose searches probably found different products. The other 2 weren't compared.", "In a random 44 steps with a whole barrier, a harder search from another seed moved that by a mean 0.04 eV (3%), and lowered no highest saddle by over 0.05 eV, but in two it found only a barrier 0.3 or 0.5 eV (5 or 48%) higher. Of eight with a partial or stray path, it lowered one by 1.05 eV (75% of those barriers' mean). Of 11 with no barrier, it gave a saddle in one. ", "Energies are electronic ones, extrapolated to no smearing, with no zero-point, thermal or entropy terms and no spin–orbit coupling. They hold for this slab and coverage, and the slab's size wasn't varied for this case.", "The usual search tries only some starts, at nearby pairs of sites, so for a dissociation it can miss a much easier route, such as an attack from another side or by a farther atom."], "doubts": ["Some of these results are doubtful; see the notes after them."], "reacting_bonds": {"mechanism_searched": "One C–F bond parts. The halves were drawn towards open atoms of the surface, but are free to end anywhere, or to part further.", "site_and_mechanism": "with F drawn to Al and C to N", "bonds_to_break": ["F100–C97"], "pairs_that_the_search_drew_together": ["Al85–F100", "N92–C97"]}, "outcome": "One saddle was found on the path. The lowest product found with no other bond of the gas parted is CH₂F (on 1 Al and 1 N) + F (on 1 Al).", "values": [{"quantity": "barrier", "definition": "The energy of the saddle less that of the adsorbed complex. The path itself starts 0.13 eV above the latter, and no barrier between those two was calculated.", "eV": {"r²SCAN+rVV10": 0.91, "HSE06-D3(BJ)": 1.06, "rev-vdW-DF2": 0.75, "RPBE": 0.64}, "agreement": "The slab's 3 methods with dispersion span 0.31 eV, or 34% of r²SCAN+rVV10's value.", "zero_point_term_to_add_eV": {"r²SCAN+rVV10": -0.06}}, {"quantity": "saddle's energy from the gas", "definition": "The energy of the saddle less that of the reactants apart. It's negative where the saddle lies below the gas's level.", "eV": {"r²SCAN+rVV10": -0.1, "HSE06-D3(BJ)": 0.19, "rev-vdW-DF2": -0.08, "RPBE": 0.48}, "agreement": "The slab's 3 methods with dispersion disagree on the sign, and span 0.29 eV. RPBE, without dispersion, has the opposite sign to r²SCAN+rVV10.", "zero_point_term_to_add_eV": {"r²SCAN+rVV10": -0.02}}, {"quantity": "reverse barrier", "definition": "The energy of the saddle less that of the path's end.", "eV": {"r²SCAN+rVV10": 5.6, "HSE06-D3(BJ)": 5.67, "rev-vdW-DF2": 5.26, "RPBE": 5.21}, "agreement": "The slab's 3 methods with dispersion span 0.41 eV, or 7% of r²SCAN+rVV10's value.", "zero_point_term_to_add_eV": {"r²SCAN+rVV10": -0.01}}, {"quantity": "adsorption energy", "definition": "The energy of the adsorbed complex less that of the reactants apart. It's negative where the gas binds, before it reacts. Only places near the reacting sites were searched.", "eV": {"r²SCAN+rVV10": -1.02, "HSE06-D3(BJ)": -0.87, "rev-vdW-DF2": -0.82, "RPBE": -0.16}, "agreement": "The slab's 3 methods with dispersion agree on the sign, and span 0.20 eV, or 20% of r²SCAN+rVV10's value. RPBE, without dispersion, has the same sign as r²SCAN+rVV10.", "zero_point_term_to_add_eV": {"r²SCAN+rVV10": 0.03}}, {"quantity": "reaction energy", "definition": "The energy of the path's end less that of the reactants apart. It's negative where the step releases energy. The product is the minimum in which this path ends, and may not be the lowest.", "eV": {"r²SCAN+rVV10": -5.7, "HSE06-D3(BJ)": -5.48, "rev-vdW-DF2": -5.34, "RPBE": -4.73}, "agreement": "The slab's 3 methods with dispersion agree on the sign, and span 0.36 eV, or 6% of r²SCAN+rVV10's value. RPBE, without dispersion, has the same sign as r²SCAN+rVV10.", "zero_point_term_to_add_eV": {"r²SCAN+rVV10": -0.01}}, {"quantity": "reaction energy to the lowest product found, with no further reaction", "definition": "The energy of the same bond's splitting, to the lowest product of a separate search over sites and conformers, which a learned potential proposed and DFT relaxed. No path to that product was calculated. This case's series take this value. In it C97 is bonded to H98, H99, N92 and F101; F100 is bonded to Al90. The path's own product is lower, but has reacted further.", "eV": {"r²SCAN+rVV10": -3.74, "HSE06-D3(BJ)": -3.5, "rev-vdW-DF2": -3.49, "RPBE": -2.76}, "agreement": "The slab's 3 methods with dispersion agree on the sign, and span 0.25 eV, or 7% of r²SCAN+rVV10's value. RPBE, without dispersion, has the same sign as r²SCAN+rVV10."}], "rate_constants": {"about": "log₁₀ of rates in s⁻¹ over one saddle at one site, by harmonic transition-state theory. Each takes its method's energies, and r²SCAN+rVV10's quantum vibrations of the atoms that the zero-point terms cover, with those under 50 cm⁻¹ raised to that. The spread is that of the methods with dispersion. It isn't the whole error, since tunnelling, other paths, anharmonic motion and the other atoms' entropy are left out. None is given where a barrier is too low for the theory, or from a molecule that the method binds by under 3kT. They haven't been checked against measurements, and aren't rates of growth or etching.", "tables": [{"of": "From the gas over the saddle. It's for a free site and an ideal gas at 1 Torr, and holds while adsorbed molecules mostly desorb again. None is given where they would mostly fill the site.", "rates": [{"celsius": 250, "log10_per_second": {"r²SCAN+rVV10": 2.3, "HSE06-D3(BJ)": -0.6, "rev-vdW-DF2": 2.1, "RPBE": -3.3}, "spread_in_decades": 2.9}, {"celsius": 600, "log10_per_second": {"r²SCAN+rVV10": 2.2, "HSE06-D3(BJ)": 0.5, "rev-vdW-DF2": 2.1, "RPBE": -1.1}, "spread_in_decades": 1.7}]}, {"of": "From the adsorbed complex over the saddle. The molecule can desorb instead, so this doesn't rank gases by how readily they react.", "rates": [{"celsius": 25, "log10_per_second": {"r²SCAN+rVV10": -2.0, "HSE06-D3(BJ)": -4.5, "rev-vdW-DF2": 0.9, "RPBE": 2.6}, "spread_in_decades": 5.4}, {"celsius": 250, "log10_per_second": {"r²SCAN+rVV10": 4.4, "HSE06-D3(BJ)": 3.0, "rev-vdW-DF2": 6.0, "RPBE": null}, "spread_in_decades": 3.0}, {"celsius": 600, "log10_per_second": {"r²SCAN+rVV10": 7.8, "HSE06-D3(BJ)": 7.0, "rev-vdW-DF2": 8.8, "RPBE": null}, "spread_in_decades": 1.8}]}, {"of": "Backwards from the path's end over the saddle.", "rates": [{"celsius": 25, "log10_per_second": {"r²SCAN+rVV10": -81.6, "HSE06-D3(BJ)": -82.8, "rev-vdW-DF2": -75.8, "RPBE": -75.0}, "spread_in_decades": 7.0}, {"celsius": 250, "log10_per_second": {"r²SCAN+rVV10": -40.9, "HSE06-D3(BJ)": -41.6, "rev-vdW-DF2": -37.6, "RPBE": -37.2}, "spread_in_decades": 4.0}, {"celsius": 600, "log10_per_second": {"r²SCAN+rVV10": -19.3, "HSE06-D3(BJ)": -19.7, "rev-vdW-DF2": -17.3, "RPBE": -17.1}, "spread_in_decades": 2.4}]}]}, "states": {"about": "All of these are r²SCAN+rVV10's, unless a key names another method. An atom's number is its place in the cell, and a bonded neighbour is any atom within about 1.3 times the sum of the covalent radii, which at a saddle can be a mere contact. Energies count from the surface before the step, with any arriving gas far away. An imaginary wavenumber is from DFT's curvature along a direction that the optimiser's model gave, so its size is roughly a lower limit. Stiff vibrations are the harmonic ones above 1300 cm⁻¹, of the atoms around the reacting bonds alone. A slab's gap and edges are those of the whole thin slab at its k-points, surface states and underside included, so they aren't the material's own. Where a molecule has no bound empty level, its LUMO is a state of its box. The dipole is the whole cell's, and is positive where its positive end is on top. Bader's charges are from VASP's smooth valence density, in basins that critic2 found, and in tests lay up to 0.23 e from those of our DFT code (about 6% of Si's, and 10% of H's). ", "in_order": [{"state": "the surface before the step", "is": "a minimum", "bonded_neighbours_Å": {"Al85": "N91 1.76, N81 1.83, N79 1.83", "N92": "Al86 1.76, Al75 1.83, Al73 1.83"}, "bader_charges_e": {"Al85": 2.34, "N92": -2.33}, "gap_eV": {"r²SCAN+rVV10": 3.12, "HSE06-D3(BJ)": 3.89}, "band_edges_from_the_vacuum_eV": {"r²SCAN+rVV10": {"highest_filled": -5.85, "lowest_empty": -2.73}, "HSE06-D3(BJ)": {"highest_filled": -6.34, "lowest_empty": -2.45}}, "dipole_e_Å": -0.01}, {"state": "the arriving gas", "is": "a molecule of CH₂F₂", "lengths_Å": {"F100–C97": 1.36}, "stiff_vibrations_per_cm": [1437, 1518, 3028, 3103], "bonded_neighbours_Å": {"C97": "H98 1.09, H99 1.09, F100 1.36, F101 1.36", "F100": "C97 1.36"}, "bader_charges_e": {"C97": 1.16, "F100": -0.67}, "homo_lumo_gap_eV": {"r²SCAN+rVV10": 8.4, "HSE06-D3(BJ)": 9.16}}, {"state": "the adsorbed complex", "is": "a minimum off the path, the lowest that was found with the gas whole, which may lie at another site", "energy_eV": -1.02, "lengths_Å": {"F100–C97": 1.4, "F100–Al85": 2.11, "F101–Al90": 2.12}, "stiff_vibrations_per_cm": [1382, 1512, 3055, 3192], "bonded_neighbours_Å": {"Al85": "N91 1.77, N79 1.85, N81 1.85, F100 2.11", "Al90": "N96 1.77, N79 1.85, N84 1.85, F101 2.12", "C97": "H98 1.09, H99 1.09, F101 1.40, F100 1.40", "F100": "C97 1.40, Al85 2.11", "F101": "C97 1.40, Al90 2.12"}, "bader_charges_e": {"Al85": 2.4, "Al90": 2.4, "C97": 0.95, "F100": -0.71, "F101": -0.71, "sum over the atoms from the gas": -0.09}, "gap_eV": {"r²SCAN+rVV10": 3.03, "HSE06-D3(BJ)": 3.8}, "dipole_e_Å": 0.5, "other_bonds_since_the_reactants": "Al90–F101 formed"}, {"state": "the path's start", "is": "a minimum", "energy_eV": -0.89, "lengths_Å": {"F100–C97": 1.46, "Al85–F100": 1.94, "N92–C97": 2.91}}, {"state": "the saddle", "is": "a saddle", "energy_eV": -0.1, "lengths_Å": {"F100–C97": 1.99, "Al85–F100": 1.77, "N92–C97": 2.46}, "imaginary_wavenumber_per_cm": 216, "stiff_vibrations_per_cm": [1434, 3158, 3380], "bonded_neighbours_Å": {"Al85": "F100 1.77, N91 1.79, N79 1.91, N81 1.91", "N92": "Al86 1.78, Al73 1.86, Al75 1.86", "C97": "H98 1.08, H99 1.08, F101 1.30", "F100": "Al85 1.77"}, "bader_charges_e": {"Al85": 2.43, "N92": -2.2, "C97": 0.73, "F100": -0.78, "sum over the atoms from the gas": -0.23}, "gap_eV": {"r²SCAN+rVV10": 1.68, "HSE06-D3(BJ)": 2.49}, "dipole_e_Å": 0.17}, {"state": "the path's end", "is": "a minimum", "energy_eV": -5.7, "lengths_Å": {"F100–C97": 2.66, "Al85–F100": 1.68, "N92–C97": 1.28}, "stiff_vibrations_per_cm": [1498, 1660, 3036, 3127], "bonded_neighbours_Å": {"Al85": "F100 1.68, N91 1.88, N81 1.93, N79 1.93", "N92": "C97 1.28, Al75 1.89, Al73 1.89", "C97": "H98 1.09, H99 1.09, N92 1.28", "F100": "Al85 1.68"}, "bader_charges_e": {"Al85": 2.44, "N92": -1.83, "C97": 0.83, "F100": -0.87, "sum over the atoms from the gas": -0.73}, "gap_eV": {"r²SCAN+rVV10": 3.21, "HSE06-D3(BJ)": 3.98}, "dipole_e_Å": -0.34, "other_bonds_since_the_reactants": "Al86–N91 and Al86–F101 formed, and Al86–N92 and C97–F101 parted"}]}, "structures": {"about": "Positions in Å of the reacting groups and the atoms that hold them, with the vacuum along +z. The minima and saddles are r²SCAN+rVV10's. The slab is periodic in its plane, so two bonded atoms may be printed a cell apart.", "the path's start": "Al73 -2.33 4.38 14.08; Al75 0.40 5.84 14.08; N79 -3.22 6.06 14.03; N81 -0.50 7.51 14.02; Al85 -2.20 7.43 14.78; Al86 0.14 3.03 14.62; N91 -3.04 8.99 14.84; N92 -0.68 4.58 14.86; C97 -1.32 5.84 17.40; H98 -0.27 5.83 17.11; H99 -1.88 4.95 17.14; F100 -1.92 6.93 16.64; F101 -1.49 6.20 18.67", "the saddle": "Al73 -2.34 4.38 14.06; Al75 0.40 5.84 14.06; N79 -3.20 6.07 14.05; N81 -0.53 7.50 14.05; Al85 -2.23 7.47 14.91; Al86 0.18 2.95 14.61; N91 -3.07 9.05 14.81; N92 -0.65 4.51 14.83; C97 -1.12 5.36 17.09; H98 -0.26 5.83 16.65; H99 -1.99 4.91 16.64; F100 -2.02 7.07 16.62; F101 -0.96 5.06 18.34", "the path's end": "Al73 -2.42 4.41 14.04; Al75 0.42 5.93 14.04; N79 -3.23 6.13 14.02; N81 -0.56 7.56 14.02; Al85 -2.26 7.52 14.93; Al86 0.65 2.08 15.03; N91 -3.14 9.17 14.75; N92 -0.80 4.80 14.95; C97 -0.76 4.72 16.22; H98 0.08 5.13 16.79; H99 -1.56 4.25 16.79; F100 -2.00 7.05 16.52; F101 0.40 2.56 16.61"}, "notes_on_the_results": {"doubts": ["By the path's end, C97–F101 parted too. The search didn't ask for that, and the energies include it.", "The path's own product is bonded to its own periodic image, in a chain along the surface. "]}, "run_times": ["search for the step's paths with the learned potential PET-MAD and D3(BJ) (101 atoms): 2,656 s on 16 vCPUs (AMD EPYC).", "starts for a second search with the learned potential PET-MAD and D3(BJ) (101 atoms): 183 s on 8 vCPUs (Intel Xeon).", "searches for saddles and their ends with a learned potential, and not DFT (101 atoms): 17 s on one shared H100.", "r²SCAN+rVV10 relaxation in VASP, with the learned potential PET-MAD choosing the steps (96 atoms): 227 s on 16 vCPUs (AMD EPYC).", "r²SCAN+rVV10 single point in VASP, after a rough start in RPBE, 8 runs (96 to 101 atoms): 138 to 393 s each on 32 vCPUs (AMD EPYC, Intel Xeon).", "r²SCAN+rVV10 relaxation of a molecule in VASP, with the learned potential PET-MAD choosing the steps (5 atoms): 182 s on 8 vCPUs (AMD EPYC).", "r²SCAN+rVV10 single point of a molecule in VASP, after a rough start in RPBE (5 atoms): 83 s on 8 vCPUs (Intel Xeon).", "r²SCAN+rVV10 search for saddles and their ends in VASP, with the learned potential PET-MAD choosing the steps (101 atoms): 4,167 s on 32 vCPUs (Intel Xeon).", "r²SCAN+rVV10 relaxation in VASP, with the learned potential PET-MAD choosing the steps, 4 runs (101 atoms): 182 to 277 s each on 32 vCPUs (AMD EPYC, Intel Xeon).", "rev-vdW-DF2 single point in VASP, after a rough start in RPBE, 5 runs (96 to 101 atoms): 105 to 265 s each on 16 vCPUs (AMD EPYC, Intel Xeon).", "RPBE single point in VASP, after a rough start in RPBE, 5 runs (96 to 101 atoms): 90 to 226 s each on 16 vCPUs (AMD EPYC, Intel Xeon).", "HSE06-D3(BJ) single point in VASP, after a rough start in RPBE, 5 runs (96 to 101 atoms): 189 to 935 s each on 32 vCPUs (AMD EPYC, Intel Xeon).", "rev-vdW-DF2 single point of a molecule in VASP, after a rough start in RPBE (5 atoms): 37 s on 8 vCPUs (AMD EPYC).", "RPBE single point of a molecule in VASP, after a rough start in RPBE (5 atoms): 20 s on 8 vCPUs (AMD EPYC).", "HSE06-D3(BJ) single point of a molecule in VASP, after a rough start in RPBE (5 atoms): 31 s on 8 vCPUs (AMD EPYC).", "r²SCAN+rVV10 force constants by finite differences in VASP, 4 runs (96 to 101 atoms): 1,421 to 4,694 s each on 32 vCPUs (AMD EPYC, Intel Xeon).", "r²SCAN+rVV10 force constants by finite differences in VASP (5 atoms): 788 s on 8 vCPUs (AMD EPYC)."]}